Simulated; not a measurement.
{"material": "amorphous SiO₂/largely crystalline HfO₂ with an oxide layer of 75% Nb and 25% Sr", "family": "dipole layers between amorphous silica and largely crystalline hafnia", "design": {"dopant": "Sr", "codopant": "Nb", "share": 75}, "added_cations_1e14_per_cm2": {"Nb": 5.44, "Sr": 1.81}, "method": "Learned potentials made this structure. NEP89 quenched the two films, and PET-MAD relaxed them, and then, with every mass set to 25 u, melted the middle of the stack at 5000 K, held it at 3200 K for 4.5 ps, cooled it to 1400 K in 9 ps and then to 100 K, and relaxed it. r²SCAN at 500 eV (PAW, Γ point, dipole correction) then relaxed it for up to 12 steps, towards 0.12 eV/Å. Atoms tagged 0 stayed where the potentials put them, and those tagged 2 moved as one body. The undoped stacks' and crystalline oxides' values were calculated beforehand in the DFT code, with the same PAW files. A threshold shift is the vacuum step of a blank, which is the same stack with a layer of HfO₂, less this stack's.", "check_against_measurements": "This method missed its check: for six elements, differences between mean shifts were 0.32 V off, where 0.25 was allowed and predicting no change gives 0.44. That supports a large change's direction, and not its size. The other quantities are unchecked. No measured shift was compared for Nb. Measured with Sr alone, in other stacks: the most negative of five caps of unknown dose (Kirsch et al., Applied Physics Letters, 2008), whose shifts were 0.25 to 0.6 V in size (Sivasubramani et al., VLSI Symposium 2007).", "limits": "There is no silicon channel, gate metal or fixed charge, and the layer was put at the interface by hand. The potentials have no explicit long-range electrostatics. PET-MAD's energies favour large dipoles more than r²SCAN's do, so it probably exaggerates differences between layers. The slab's free faces can set its gap. The melt's height is fixed by an assumed volume for each oxide, which the added thickness mostly repeats.", "note": "This is one small glass. Its step scatters from glass to glass by 0.6 to 1.2 V, depending on the layer, so only the mean of many is a prediction. A state's shares are as the DFT code divides it among the atoms, and another division would give other shares.", "zero_of_the_shifts": "The blank only adds HfO₂ to HfO₂, which should shift nothing, yet its vacuum step lies 0.26 ± 0.05 V from that of the stack with no layer, for an unknown cause. So the zero of these shifts is unsure by about that much, and those from the blank were mostly more negative than the measured ones.", "threshold_shift_of_all_cells_V": {"mean": -0.516, "standard_error": 0.071, "cells": 128, "mean_from_the_stack_with_no_layer": -0.252}, "r2SCAN": {"vacuum_step_hafnia_less_silica_eV": -1.154, "slab_gap_eV": 3.427, "highest_filled_state_shares": {"O": 0.95, "Si": 0.0, "Hf": 0.05, "Nb": 0.0, "Sr": 0.0}, "lowest_empty_state_shares": {"O": 0.3, "Si": 0.01, "Hf": 0.01, "Nb": 0.68, "Sr": 0.0}, "threshold_shift_V": -0.845, "largest_force_left_eV_per_angstrom": 0.224, "dopants": {"Nb": {"effective_coordination_number": 4.31, "oxygen_bond_angstrom": 1.899, "share_of_its_oxygens_on_Si": 0.23, "share_of_its_oxygens_on_Hf": 0.27}, "Sr": {"effective_coordination_number": 5.73, "oxygen_bond_angstrom": 2.543, "share_of_its_oxygens_on_Si": 0.17, "share_of_its_oxygens_on_Hf": 0.25}}, "Si_O_Si_bridges": 44, "oxygens_on_one_Si": 8, "O_O_bonds": 0}, "HSE06_on_that_structure": {"vacuum_step_hafnia_less_silica_eV": -1.255, "slab_gap_eV": 4.55}, "structure_from_the_learned_potentials": {"cell_angstrom": [10.5, 10.5, 30.0], "elements": "O O O O Si O O Si O O O Si O O Si O O Si O O O O O O O O O O Si O Si O Si O O Si O Si O O O O Si O Si O O Si O O Si Si Si O O Si O O O O O Si Si O Si Si O Si Si Si O O O O O O O O O O O Hf Hf O Hf Hf O O O O O O O O O O O O O Hf O Hf O Hf O O O Hf O O O O Hf O O O O O Hf O Hf O Hf Hf Hf Hf Hf Hf Hf Hf O O O Hf Hf O O Hf O O O Hf O Hf O O O O O Nb O Sr O Sr Nb Nb Nb O O Nb O O O O O O Nb O O", "tags": "1011110101001111001100110100100110001000100101010101011100000001010010011121111122212121112221212222221212111222111122121121111121221222222211121111111111111111111111111", "positions_angstrom": [[1.02, 1.83, 10.142], [8.316, 8.392, 5.607], [3.733, 5.397, 12.381], [0.969, 0.144, 12.173], [0.411, 1.551, 11.623], [5.928, 0.848, 10.779], [6.318, 6.711, 5.429], [4.812, 1.816, 11.538], [1.421, 1.264, 5.683], [4.243, 1.309, 12.965], [6.534, 1.057, 6.108], [5.37, 5.598, 6.12], [3.953, 9.673, 10.215], [4.42, 5.171, 9.799], [8.92, 7.602, 10.987], [5.088, 3.371, 11.733], [9.181, 1.003, 5.749], [1.27, 0.757, 8.98], [8.165, 0.831, 17.17], [9.269, 1.716, 11.694], [0.269, 9.429, 5.883], [5.67, 9.144, 5.915], [8.232, 7.062, 12.335], [3.272, 7.431, 9.234], [2.613, 5.385, 7.724], [6.361, 5.486, 11.732], [7.86, 4.992, 8.285], [8.038, 2.604, 7.465], [4.888, 4.946, 11.345], [3.978, 0.631, 5.884], [2.709, 4.539, 6.339], [9.269, 6.309, 10.081], [3.581, 8.204, 10.611], [3.137, 3.019, 6.637], [5.168, 0.045, 8.181], [8.206, 8.943, 8.508], [1.149, 9.806, 9.711], [0.126, 0.5, 6.266], [1.202, 4.577, 5.747], [2.591, 0.856, 8.053], [4.719, 8.408, 18.708], [9.595, 8.329, 7.929], [6.825, 8.054, 6.19], [4.638, 7.64, 11.673], [2.78, 1.459, 6.552], [3.808, 1.682, 10.213], [8.992, 4.563, 5.945], [7.576, 5.652, 12.783], [10.44, 6.802, 5.955], [7.261, 3.02, 15.955], [10.389, 5.257, 6.428], [0.991, 9.279, 11.237], [3.793, 6.082, 8.564], [10.189, 8.426, 11.527], [9.43, 3.751, 10.167], [8.633, 2.174, 16.425], [3.939, 5.173, 5.452], [8.042, 10.459, 7.942], [7.034, 8.044, 7.819], [0.086, 0.824, 7.879], [4.993, 6.322, 7.521], [9.786, 8.22, 6.314], [7.77, 4.099, 6.935], [8.104, 8.705, 10.095], [9.235, 4.966, 9.154], [4.751, 0.427, 9.673], [6.305, 4.276, 6.277], [5.329, 0.082, 6.558], [9.463, 3.356, 11.73], [7.97, 1.132, 6.83], [10.423, 5.112, 8.062], [2.191, 8.221, 11.485], [1.944, 3.453, 20.555], [4.557, 5.432, 18.97], [5.707, 7.099, 24.517], [9.8, 7.055, 20.905], [7.013, 7.276, 20.618], [1.954, 8.678, 18.69], [4.515, 1.898, 18.761], [0.959, 0.256, 16.93], [8.47, 1.848, 22.755], [1.75, 8.845, 24.143], [4.336, 0.096, 23.044], [4.767, 3.609, 20.825], [9.584, 3.598, 23.044], [5.786, 5.552, 20.523], [5.748, 5.343, 22.561], [9.852, 3.647, 20.928], [9.822, 8.763, 18.928], [7.082, 0.241, 20.26], [8.149, 7.094, 24.569], [2.898, 0.096, 24.568], [3.221, 5.346, 22.756], [4.5, 3.794, 16.996], [0.457, 7.098, 24.515], [7.498, 5.078, 19.711], [5.707, 3.595, 24.519], [0.5, 8.844, 22.558], [2.898, 3.595, 24.571], [1.749, 5.345, 24.143], [8.149, 0.095, 24.568], [7.002, 8.845, 24.145], [2.049, 5.314, 18.852], [1.75, 1.844, 24.144], [1.893, 2.529, 18.054], [0.498, 5.346, 22.557], [1.778, 0.131, 20.427], [0.729, 8.909, 20.439], [4.499, 7.162, 20.924], [3.221, 1.847, 22.755], [8.472, 8.845, 22.754], [8.469, 5.347, 22.753], [8.474, 7.067, 19.218], [2.454, 1.632, 15.093], [3.535, 9.617, 16.214], [4.862, 6.994, 14.62], [8.148, 3.597, 24.571], [5.748, 1.838, 22.561], [8.264, 5.146, 16.037], [0.497, 1.837, 22.559], [3.308, 3.714, 19.035], [4.639, 0.062, 20.924], [7.0, 1.844, 24.145], [5.846, 8.925, 20.259], [3.238, 7.057, 19.124], [0.721, 5.387, 20.425], [0.762, 1.758, 20.471], [8.776, 3.642, 19.212], [4.335, 3.597, 23.048], [5.681, 1.699, 20.42], [2.898, 7.095, 24.569], [5.749, 8.844, 22.561], [9.764, 10.491, 20.907], [9.586, 0.097, 23.042], [7.001, 5.346, 24.146], [3.221, 8.846, 22.754], [0.458, 3.598, 24.513], [4.336, 7.098, 23.045], [5.708, 0.097, 24.517], [0.457, 0.096, 24.515], [6.942, 2.624, 18.904], [8.653, 10.451, 19.025], [9.175, 3.553, 17.224], [9.586, 7.096, 23.042], [2.758, 6.912, 16.965], [10.04, 5.793, 15.703], [2.128, 6.239, 14.166], [7.337, 8.838, 18.662], [0.771, 8.04, 15.855], [1.855, 9.128, 16.873], [1.843, 7.125, 20.646], [5.899, 8.227, 16.599], [5.779, 9.722, 14.504], [2.705, 3.644, 13.667], [1.242, 2.151, 16.334], [5.639, 2.452, 17.2], [4.246, 0.037, 14.549], [7.311, 5.634, 14.361], [8.619, 4.369, 12.601], [3.684, 7.263, 13.379], [0.577, 3.085, 12.307], [7.652, 6.437, 17.321], [1.605, 4.123, 15.853], [9.866, 5.431, 18.914], [9.764, 1.769, 19.097], [5.051, 1.245, 15.983], [1.422, 6.086, 15.876], [9.942, 2.006, 15.478], [3.224, 9.092, 13.72]]}, "structure_after_r2SCAN": {"cell_angstrom": [10.5, 10.5, 30.0], "elements": "O O O O Si O O Si O O O Si O O Si O O Si O O O O O O O O O O Si O Si O Si O O Si O Si O O O O Si O Si O O Si O O Si Si Si O O Si O O O O O Si Si O Si Si O Si Si Si O O O O O O O O O O O Hf Hf O Hf Hf O O O O O O O O O O O O O Hf O Hf O Hf O O O Hf O O O O Hf O O O O O Hf O Hf O Hf Hf Hf Hf Hf Hf Hf Hf O O O Hf Hf O O Hf O O O Hf O Hf O O O O O Nb O Sr O Sr Nb Nb Nb O O Nb O O O O O O Nb O O", "tags": "1011110101001111001100110100100110001000100101010101011100000001010010011121111122212121112221212222221212111222111122121121111121221222222211121111111111111111111111111", "positions_angstrom": [[1.075, 1.832, 10.147], [8.316, 8.392, 5.607], [3.775, 5.405, 12.37], [0.974, 0.154, 12.158], [0.44, 1.588, 11.629], [5.834, 0.785, 10.854], [6.318, 6.711, 5.429], [4.76, 1.877, 11.505], [1.421, 1.264, 5.683], [4.03, 1.445, 12.892], [6.534, 1.057, 6.108], [5.37, 5.598, 6.12], [3.786, 9.779, 10.177], [4.356, 5.149, 9.783], [8.905, 7.603, 10.986], [5.2, 3.394, 11.71], [9.181, 1.003, 5.749], [1.27, 0.757, 8.98], [7.625, 0.949, 17.032], [9.289, 1.719, 11.665], [0.269, 9.429, 5.883], [5.67, 9.144, 5.915], [8.225, 7.053, 12.338], [3.312, 7.479, 9.158], [2.613, 5.385, 7.724], [6.376, 5.555, 11.519], [7.86, 4.992, 8.285], [8.038, 2.604, 7.465], [4.895, 4.95, 11.3], [3.978, 0.631, 5.884], [2.709, 4.539, 6.339], [9.271, 6.321, 10.072], [3.532, 8.267, 10.536], [3.137, 3.019, 6.637], [5.168, 0.045, 8.181], [8.206, 8.943, 8.508], [1.069, 9.805, 9.687], [0.126, 0.5, 6.266], [1.202, 4.577, 5.747], [2.591, 0.856, 8.053], [3.964, 8.545, 18.611], [9.595, 8.329, 7.929], [6.825, 8.054, 6.19], [4.57, 7.716, 11.621], [2.78, 1.459, 6.552], [3.868, 1.816, 10.101], [8.992, 4.563, 5.945], [7.509, 5.642, 12.67], [10.44, 6.802, 5.955], [6.719, 3.123, 15.795], [10.389, 5.257, 6.428], [0.944, 9.294, 11.22], [3.793, 6.082, 8.564], [10.146, 8.452, 11.548], [9.431, 3.755, 10.162], [8.077, 2.299, 16.284], [3.939, 5.173, 5.452], [8.042, 10.459, 7.942], [7.034, 8.044, 7.819], [0.086, 0.824, 7.879], [4.993, 6.322, 7.521], [9.786, 8.22, 6.314], [7.77, 4.099, 6.935], [8.085, 8.702, 10.092], [9.235, 4.966, 9.154], [4.714, 0.463, 9.66], [6.305, 4.276, 6.277], [5.329, 0.082, 6.558], [9.472, 3.362, 11.732], [7.97, 1.132, 6.83], [10.423, 5.112, 8.062], [2.125, 8.191, 11.378], [1.158, 3.542, 20.456], [3.803, 5.507, 18.829], [4.927, 7.248, 24.416], [9.032, 7.208, 20.801], [6.23, 7.4, 20.504], [1.166, 8.742, 18.474], [3.839, 2.24, 18.577], [0.439, 0.442, 16.697], [7.69, 1.996, 22.654], [0.97, 8.993, 24.043], [3.556, 0.244, 22.943], [3.985, 3.748, 20.757], [8.803, 3.746, 22.943], [5.017, 5.674, 20.408], [4.968, 5.491, 22.46], [9.072, 3.803, 20.837], [9.055, 8.93, 18.825], [6.309, 0.391, 20.162], [7.369, 7.242, 24.469], [2.117, 0.244, 24.467], [2.441, 5.494, 22.655], [4.131, 4.032, 16.402], [-0.324, 7.246, 24.415], [6.718, 5.206, 19.561], [4.927, 3.744, 24.418], [-0.281, 8.992, 22.458], [2.117, 3.744, 24.471], [0.969, 5.494, 24.043], [7.368, 0.243, 24.467], [6.222, 8.993, 24.044], [1.286, 5.466, 18.815], [0.97, 1.992, 24.043], [1.282, 2.753, 17.776], [-0.282, 5.494, 22.456], [1.026, 0.252, 20.269], [-0.02, 9.047, 20.302], [3.722, 7.273, 20.806], [2.44, 1.995, 22.654], [7.692, 8.993, 22.654], [7.689, 5.495, 22.653], [7.717, 7.214, 19.124], [2.001, 1.754, 14.9], [2.991, 9.726, 16.068], [4.559, 7.016, 14.609], [7.368, 3.745, 24.47], [4.968, 1.986, 22.461], [7.8, 5.298, 15.962], [-0.283, 1.985, 22.459], [2.495, 3.846, 19.008], [3.863, 0.237, 20.784], [6.22, 1.992, 24.045], [5.084, 9.072, 20.162], [2.487, 7.186, 19.014], [-0.063, 5.565, 20.34], [-0.028, 1.852, 20.418], [8.057, 3.785, 19.104], [3.555, 3.745, 22.947], [4.912, 1.852, 20.294], [2.117, 7.244, 24.468], [4.968, 8.992, 22.46], [9.009, 10.648, 20.808], [8.806, 0.245, 22.942], [6.22, 5.494, 24.045], [2.44, 8.994, 22.653], [-0.323, 3.746, 24.412], [3.555, 7.246, 22.944], [4.928, 0.245, 24.416], [-0.324, 0.244, 24.415], [6.292, 2.71, 18.791], [7.902, 10.621, 18.93], [8.581, 3.675, 17.135], [8.806, 7.245, 22.941], [2.153, 6.927, 16.83], [9.564, 5.973, 15.629], [1.875, 6.347, 13.933], [6.581, 8.995, 18.594], [0.395, 8.234, 15.461], [1.276, 9.318, 16.67], [1.08, 7.301, 20.542], [5.295, 8.366, 16.558], [5.399, 9.876, 14.5], [3.126, 3.814, 14.108], [0.718, 2.361, 16.034], [5.068, 2.666, 17.025], [3.839, 0.124, 14.429], [7.0, 5.598, 14.186], [8.562, 4.364, 12.566], [3.497, 7.288, 13.259], [0.562, 3.116, 12.307], [7.072, 6.612, 17.172], [1.123, 4.28, 15.579], [9.111, 5.584, 18.824], [9.052, 1.919, 19.014], [4.523, 1.329, 15.947], [0.952, 6.272, 15.568], [9.376, 2.188, 15.313], [2.991, 9.127, 13.576]]}, "run_times": ["melt and quench of 2 cells with the learned potential PET-MAD, 64 runs (169 atoms): 2,205 to 4,944 s each on 4 vCPUs (AMD EPYC, Intel Xeon).", "r²SCAN relaxation, 128 runs (169 atoms): 111 to 1,099 s each on 16 vCPUs (AMD EPYC, Intel Xeon).", "HSE06 single point, 4 runs (169 atoms): 455 to 618 s each on 16 vCPUs (AMD EPYC)."]}